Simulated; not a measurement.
{"formula": "HgSiAsH", "space_group": "P3m1", "property": "spin–orbit splittings at the band edges", "method": {"name": "r²SCAN with spin–orbit coupling", "program": "dft", "known_error": "In our tests on 11 semiconductors with no atom heavier than tellurium, r²SCAN's split-off energies were typically 5% under the measured ones (in Carrier and Wei, arXiv:cond-mat/0403409), while its gaps are usually too narrow, and its spin splittings have had only one test against measurement (Sakano et al., arXiv:1205.3005)."}, "notes": ["The bands, and so the gap, were made self-consistent with spin–orbit coupling, with no atom moved.", "The remaining notes are on the crystal's structure and ground state.", "The gap in r²SCAN+rVV10 is typically 20 to 30% too narrow, by our tests."], "caution": "The crystal's structure or ground state is in some doubt; see the notes after the results.", "values": {"r²SCAN_gap_without_the_coupling_eV": 1.77, "r²SCAN_gap_with_the_coupling_eV": 1.7, "valence_top_at": "K", "conduction_bottom_at": "M", "valence_spin_splitting_meV": 1, "conduction_spin_splitting_meV": 0, "conduction_spin_splitting_coefficient_α_eV_Å": 0.09}, "structure": {"cell": {"a": 3.631, "c": 7.855}, "sites": [["Hg", "1a", 0, 0, 0], ["Si", "1b", "1/3", "2/3", 0.4721], ["As", "1c", "2/3", "1/3", 0.6078], ["H", "1b", "1/3", "2/3", 0.2822]], "relaxed_in": "r²SCAN+rVV10", "starting_structure": "a calculated one from the Alexandria database"}, "ground_state": {"method": "r²SCAN+rVV10", "program": "dft", "energy_above_hull_meV_per_atom": 83, "magnetic_order": "none"}, "notes_on_the_results": {"notes": ["Without the coupling, neither edge is a threefold level that lies clear of the other bands, so no split-off energy is given.", "Spins at the valence edge: the band's two branches lie within 1 meV of each other. The edge is a valley away from the k-points at which time reversal makes them meet, so it has no linear coefficient. Of such points the band comes nearest to the edge at L, 88 meV lower, near which its branches part by 2αk, with α of 0.07 eV Å roughly along [2 1 0], under 0.05 along [0 1 0], and next to nothing at right angles to both.", "Spins at the conduction edge: the band's two branches lie within 1 meV of each other. Near M they part by 2αk, with a linear coefficient α of 0.09 eV Å roughly along [3 1 −1] and next to nothing across it. The spins keep mostly to one axis, along [0 1 0]. Their component along it makes up 93% of their squared length, with each direction of k weighted by its splitting squared. The points that are equivalent to it, or nearly, have other axes, and over them all the share is 47%. Rashba's pattern makes up 48% of the spins' squared length, with the same weights.", "The remaining notes are on the crystal's structure and ground state.", "The crystal's relaxation moved far from the starting structure.", "The crystal's relaxation began in space group Cm with 4 atoms in the primitive cell, and ended within 0.03 Å of the higher symmetry of space group P3m1."]}, "run_times": {"this_property": ["r²SCAN single point, 2 runs (4 atoms): 7 s (144 k-points) and 13 s (400 k-points) on 4 vCPUs (Intel Xeon).", "r²SCAN single point with band energies, 2 runs (4 atoms, 144 k-points): 9 s (bands at 56 k-points) and 15 s (bands at 164 k-points) on 4 vCPUs (Intel Xeon).", "r²SCAN+SOC single point with band energies (4 atoms, 144 k-points, with a search for the band edges over many further k-points): 14 s on 16 vCPUs (Intel Xeon).", "Together these used 6.7 vCPU-minutes."]}}